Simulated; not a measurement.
{"formula": "Na3BiO(OH)4·2H2O", "space_group": "P-1", "property": "electric field gradients and quadrupole couplings", "method": {"name": "r²SCAN+rVV10", "program": "dft", "known_error": "In our tests on 74 crystals, 83 quadrupole couplings of various elements lay typically 10% from the measured ones, and within 25% four times in five, though small ones can be far off."}, "notes": ["The gradients are for atoms at rest. Vzz is the tensor's principal value of largest size. A coupling is the size of eQVzz/h, for the isotope's tabulated quadrupole moment Q (Stone, IAEA, INDC(NDS)-0833, 2021, and for Bi arXiv:2503.19488). A site's number counts its element's sites in the structure's order. The gradients are calculated with harder PAW data than usual, which can change the gradients at elements other than Bi by about a tenth.", "Spin–orbit coupling is left out, which can move the gradients at and beside Bi. In our tests it moved some heavy elements' by next to nothing, and Bi's in Bi₂Se₃ by over half.", "Our tests had no ²H. Where water or a CH₃, NH₃ or NH₄ group turns, a measured coupling is an average, and can be far smaller.", "The remaining notes are on the crystal's structure and ground state.", "Without spin–orbit coupling, a wide gap in r²SCAN+rVV10 of an oxide of Bi is typically within about 10% of the measured edge of absorption.", "With spin–orbit coupling a gap in r²SCAN+rVV10 is usually too narrow, so it needn't be nearer the real one than the gap without."], "caution": "Some of these results are doubtful; see the notes after them.", "values": {"sites": {"Na1": {"Vzz_1e21_V_per_m2": -0.24, "asymmetry": 0.25, "isotope": "23Na", "quadrupole_coupling_size_MHz": 0.615, "highest_NQR_line_MHz": 0.311}, "Na2": {"Vzz_1e21_V_per_m2": -0.43, "asymmetry": 0.76, "isotope": "23Na", "quadrupole_coupling_size_MHz": 1.09, "highest_NQR_line_MHz": 0.594}, "Na3": {"Vzz_1e21_V_per_m2": -0.77, "asymmetry": 0.51, "isotope": "23Na", "quadrupole_coupling_size_MHz": 1.93, "highest_NQR_line_MHz": 1.01}, "Bi": {"Vzz_1e21_V_per_m2": -77.5, "asymmetry": 0.14, "Vzz_axis": "along c (towards a neighbouring O)", "isotope": "209Bi", "quadrupole_coupling_size_MHz": 791, "highest_NQR_line_MHz": 132}, "O1": {"Vzz_1e21_V_per_m2": 12.3, "asymmetry": 0.38, "isotope": "17O", "quadrupole_coupling_size_MHz": 7.63, "highest_NQR_line_MHz": 2.23}, "O2": {"Vzz_1e21_V_per_m2": -11.3, "asymmetry": 0.94, "isotope": "17O", "quadrupole_coupling_size_MHz": 6.98, "highest_NQR_line_MHz": 1.87}, "O3": {"Vzz_1e21_V_per_m2": 12.8, "asymmetry": 0.4, "isotope": "17O", "quadrupole_coupling_size_MHz": 7.94, "highest_NQR_line_MHz": 2.31}, "O4": {"Vzz_1e21_V_per_m2": 12.0, "asymmetry": 0.23, "isotope": "17O", "quadrupole_coupling_size_MHz": 7.44, "highest_NQR_line_MHz": 2.21}, "O5": {"Vzz_1e21_V_per_m2": 11.7, "asymmetry": 1.0, "isotope": "17O", "quadrupole_coupling_size_MHz": 7.25, "highest_NQR_line_MHz": 1.92}, "O6": {"Vzz_1e21_V_per_m2": 12.1, "asymmetry": 0.43, "isotope": "17O", "quadrupole_coupling_size_MHz": 7.51, "highest_NQR_line_MHz": 2.18}, "O7": {"Vzz_1e21_V_per_m2": 8.04, "asymmetry": 0.34, "isotope": "17O", "quadrupole_coupling_size_MHz": 4.98, "highest_NQR_line_MHz": 1.46}, "H1": {"Vzz_1e21_V_per_m2": 2.31, "asymmetry": 0.15, "isotope": "2H", "quadrupole_coupling_size_MHz": 0.16, "highest_NQR_line_MHz": 0.126}, "H2": {"Vzz_1e21_V_per_m2": 4.2, "asymmetry": 0.03, "isotope": "2H", "quadrupole_coupling_size_MHz": 0.291, "highest_NQR_line_MHz": 0.22}, "H3": {"Vzz_1e21_V_per_m2": 4.33, "asymmetry": 0.05, "isotope": "2H", "quadrupole_coupling_size_MHz": 0.299, "highest_NQR_line_MHz": 0.228}, "H4": {"Vzz_1e21_V_per_m2": 3.01, "asymmetry": 0.13, "isotope": "2H", "quadrupole_coupling_size_MHz": 0.208, "highest_NQR_line_MHz": 0.163}, "H5": {"Vzz_1e21_V_per_m2": 2.36, "asymmetry": 0.15, "isotope": "2H", "quadrupole_coupling_size_MHz": 0.163, "highest_NQR_line_MHz": 0.128}, "H6": {"Vzz_1e21_V_per_m2": 3.5, "asymmetry": 0.11, "isotope": "2H", "quadrupole_coupling_size_MHz": 0.242, "highest_NQR_line_MHz": 0.188}, "H7": {"Vzz_1e21_V_per_m2": 4.17, "asymmetry": 0.05, "isotope": "2H", "quadrupole_coupling_size_MHz": 0.288, "highest_NQR_line_MHz": 0.219}, "H8": {"Vzz_1e21_V_per_m2": 4.09, "asymmetry": 0.02, "isotope": "2H", "quadrupole_coupling_size_MHz": 0.283, "highest_NQR_line_MHz": 0.214}}}, "structure": {"cell": {"a": 6.748, "b": 7.412, "c": 8.024, "alpha": 89.28, "beta": 92.54, "gamma": 64.21}, "sites": [["Na", "2i", 0.0502, 0.1243, 0.3705], ["Na", "2i", 0.2069, 0.3846, 0.633], ["Na", "2i", 0.3075, 0.6384, 0.3584], ["Bi", "2i", 0.4643, 0.8891, 0.6796], ["O", "2i", 0.0886, 0.1228, 0.6565], ["O", "2i", 0.1297, 0.1111, 0.084], ["O", "2i", 0.1808, 0.3794, 0.3502], ["O", "2i", 0.255, 0.701, 0.0655], ["O", "2i", 0.2569, 0.3805, 0.924], ["O", "2i", 0.3305, 0.6419, 0.6597], ["O", "2i", 0.431, 0.8774, 0.4218], ["H", "2i", 0.027, 0.8236, 0.9642], ["H", "2i", 0.0491, 0.1481, 0.7712], ["H", "2i", 0.1273, 0.4127, 0.2351], ["H", "2i", 0.1825, 0.9645, 0.0751], ["H", "2i", 0.2482, 0.496, 0.9931], ["H", "2i", 0.2218, 0.2873, 0.9894], ["H", "2i", 0.3224, 0.618, 0.7776], ["H", "2i", 0.404, 0.6838, 0.0514]], "relaxed_in": "r²SCAN+rVV10", "starting_structure": "a calculated one from the Materials Project"}, "ground_state": {"method": "r²SCAN+rVV10", "program": "dft", "energy_above_hull_meV_per_atom": 0, "magnetic_order": "none"}, "notes_on_the_results": {"notes": ["By Löwdin's projections, Bi's p orbital along the axis of Vzz holds 0.72 electrons, and the two across it 0.54 each on average. These counts move charge from anions to cations, so they compare only between sites with like neighbours, and to about 0.03 electron. In our tests an imbalance of under 0.2 electron followed the gradient poorly.", "Where the asymmetry is near 1, Vzz's sign and axis say little."]}, "run_times": {"this_property": ["r²SCAN+rVV10 single point with electric field gradients (38 atoms, 120 k-points, 800 eV cutoff): 50 s on 16 vCPUs (AMD EPYC).", "r²SCAN+rVV10 single point (38 atoms, 120 k-points): 31 s on 16 vCPUs (AMD EPYC).", "Together these used 22 vCPU-minutes."]}}